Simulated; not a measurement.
{"formula": "Ti2NbIr", "space_group": "Ama2", "property": "Bader charges", "method": {"name": "r²SCAN, with Bader's analysis of the density", "program": "our DFT code", "known_error": "In our tests on over 100 crystals, our DFT code's and VASP's mean charges of an element differed by 0.01 e in the median, and by about 0.3 e at most, in perchlorates, where our DFT code's match a calculation with all the electrons."}, "notes": ["Sites are numbered by element in the order of the structure's list, and are given only where an element's atoms differ by 0.05 e or more.", "A Bader charge is not an oxidation state: in a salt it's usually smaller, and in an alloy it also counts how the atoms share the space.", "Our own script averages the atoms' charges, and gives any maximum of the density on a bond between two like atoms of a non-metal or metalloid to those atoms.", "Electrons between the atoms, as in an electride, count as an atom's unless the density has a maximum there.", "The values leave out spin–orbit coupling."], "caution": "The crystal's structure or ground state is in some doubt; see the notes after the results.", "structure": {"cell": {"a": 5.097, "b": 7.109, "c": 7.092}, "sites": [["Ti", "4a", 0, 0, 0], ["Ti", "4b", 0.25, 0.1233, 0.3705], ["Nb", "4b", 0.25, 0.3725, 0.1201], ["Ir", "4b", 0.25, 0.2479, 0.7466]], "relaxed_in": "r²SCAN", "starting_structure": "a calculated one from the Open Quantum Materials Database"}, "values": {"mean_charges_e": {"Ti": 1.11, "Nb": 0.43, "Ir": -2.65}, "charges_of_unlike_sites_e": {"Ti1": 1.07, "Ti2": 1.15}, "mean_basin_volumes_Å3": {"Ti": 10.9, "Nb": 16.3, "Ir": 26.2}}, "ground_state": {"method": "r²SCAN", "program": "our DFT code", "energy_above_hull_meV_per_atom": 0, "magnetic_order": "antiferromagnetic", "kind_of_order_is_decided_in_this_method": false}, "notes_on_the_results": {"notes": ["The remaining notes are on the crystal's structure and ground state.", "Learned potentials relaxed some other structures of this formula and put them higher, and DFT didn't calculate them, so one may still be lower.", "The magnetic order is undecided, since the lowest states are too close to rank with confidence. DFT often gives a metal weak moments that the real one lacks, so this one's may not be real."]}, "run_times": {"this_property": ["Our DFT code, r²SCAN single point with Bader charges (16 atoms, 350 k-points, spin-polarised): 82 s on 16 vCPUs (AMD EPYC)."]}}